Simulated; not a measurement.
{"formula": "Lu6WO12", "space_group": "R-3", "property": "point defect", "of": {"defect": "N on O's site", "site": ["O", "18f", 0.0338, 0.1836, 0.8852]}, "method": {"name": "r²SCAN supercell at one k-point, searched from several starting structures in PBEsol, corrected for its size, and set against HSE06's band edges", "program": "VASP 6.6.1, with our DFT code for the band edges and the permittivity, and pydefect 0.10.1 for the correction", "known_error": "Twenty-four acceptors' levels were 0.26 eV from measured ones on average, and mostly too deep; formation energies were 0.5 eV off for Schottky and Frenkel pairs, nearly all in halides, and a like calculation of neutral oxygen vacancies was 0.8 eV off."}, "notes": ["The band edges are HSE06's, by our DFT code, 4.3 eV apart. Aligned by the mean electrostatic potential, HSE06's valence-band top lies 0.96 eV below r²SCAN's, and its conduction-band bottom 0.40 eV above r²SCAN's, whose gap is 2.96 eV with the supercell's settings. These values leave out spin–orbit coupling, which narrows the ground state's gap by 0.24 eV. Unless it is said below, a deep level stays put while those edges move, so its depth changes by that edge's shift.", "Only the nearest neighbours are listed, so longer bonds may be left out.", "The remaining notes are on the crystal's structure and ground state.", "In a wide-gap oxide of Ti, V, Nb, Ta, Mo or W, the gap in r²SCAN is typically 0 to 15% below the measured edge of absorption, by our tests.", "With spin–orbit coupling a gap in r²SCAN is usually too narrow, so it needn't be nearer the real one than the gap without."], "caution": "Some of these results are doubtful; see the notes after them.", "values": {"stable_charges": null, "transition_levels": null, "formation_energy_with_fermi_level_at_valence_band_top_eV": null, "formation_energy_with_fermi_level_in_mid_gap_eV": null}, "structure": {"cell": {"a": 9.601, "c": 9.118}, "sites": [["Lu", "18f", 0.0395, 0.2535, 0.6422], ["W", "3a", 0, 0, 0], ["O", "18f", 0.0301, 0.2209, 0.3981], ["O", "18f", 0.0338, 0.1836, 0.8852]], "relaxed_in": "r²SCAN", "starting_structure": "a calculated one from the Alexandria database"}, "ground_state": {"method": "r²SCAN", "program": "our DFT code", "energy_above_hull_meV_per_atom": 0, "magnetic_order": "none"}, "notes_on_the_results": {"notes": ["Charges from +3 to −1 were calculated, in a supercell of 76 atoms whose images lie 9.6 Å apart. There, at one mean-value k-point, away from Γ, VASP relaxed 17 defect structures with PBEsol, and then, with r²SCAN, the best at each charge that the defect held. A relaxation stops, often at its first step in the second functional, once it is predicted to gain under 4 meV more in the first or 8 meV in the second, and that gain is counted. One that runs out of steps may have up to 50 meV left. The size correction (after Kumagai and Oba) uses a static permittivity of 18 to 27 by axis. Of two sites it is on the one that is lowest at a charge of −1, by 1.48 eV in PBEsol. Its other charges were started only there, and on another site its levels may differ.", "The defect's levels aren't settled, since r²SCAN puts Lu's 4f levels so high that they make much of the valence-band top, and would take a hole that belongs elsewhere.", "What follows is what came out all the same, and none of it is settled. As the Fermi level rises through the gap, the defect's charge goes from +3 to +2, then −1. (+3/+2) lies 0.40 eV above the valence-band top and 3.91 eV below the conduction-band bottom. (+2/−1) lies 1.26 eV above the valence-band top and 3.05 eV below the conduction-band bottom. It takes more than one electron at once (negative U), and there the charge +1 lies 0.38 eV higher and 0 lies 0.10 eV higher.", "At a charge of −1, it has 1 W at 1.80 Å and 2 Lu at 2.30 to 2.39 Å, where O had 1 W at 1.93 Å and 2 Lu at 2.31 to 2.35 Å. At a charge of +2, with one unpaired electron and 59% of the atoms' spin on one N, it has 1 O at 1.39 Å and 1 W at 2.01 Å, where O had 1 W at 1.93 Å and 2 Lu at 2.31 to 2.35 Å (of which 2 Lu are now 2.89 to 3.31 Å away), and lies 1.0 Å off the site. At a charge of +3, it has 1 O at 1.28 Å and 1 W at 2.01 Å, where O had 1 W at 1.93 Å and 2 Lu at 2.31 to 2.35 Å (of which 2 Lu are now 2.87 to 3.54 Å away), and lies 1.2 Å off the site.", "At a charge of +1 it can rearrange, but the best such structure that was found misses being stable by 0.38 eV where it comes nearest: it has 1 O at 1.55 Å, 1 W at 1.93 Å and 1 Lu at 2.51 Å, where O had 1 W at 1.93 Å and 2 Lu at 2.31 to 2.35 Å (of which 1 Lu is now 2.74 Å away), and lies 0.5 Å off the site.", "Formation energy, not settled: 1.66 eV with the Fermi level in mid-gap (−0.37 eV at the valence-band top and −0.50 eV at the conduction-band bottom), under the conditions of growth that favour the defect most, with chemical potentials, counted from the elements at 0 K, of −1.03 eV for N and −3.48 eV for O, in equilibrium with N₂ gas at 1000 K and 1 bar, elemental W and solid Lu₂O₃ from the Materials Project. Where the energy is below zero, the defect would form until it had moved the Fermi level.", "At a charge of 0 the defect can capture an electron from the conduction-band bottom, which frees 3.16 eV. Its luminescence isn't settled, since its levels aren't, so these numbers are only for information. The atoms then move, by 3.8 amu^½ Å in mass-weighted distance, and give 1.39 eV to phonons, so the emission peaks at 1.76 eV. Of that relaxation, 0.35 eV is the correction for the cell's size, mostly for the ions' polarisation beyond it. The motion and its forces are only those within the cell. By the forces that set off that motion, the phonons' mean energy is 55 meV, and so the Huang–Rhys factor is 25. That makes the band 0.65 eV wide at half its height in the cold, and 0.74 eV at 300 K. The two states' parabolas cross 0.56 eV up, which is the classical barrier to capture without light. Any error in HSE06's gap passes into these energies. This capture is at the level (0/−1), 1.16 eV above the valence-band top and 3.16 eV below the conduction-band bottom. That isn't among the levels above, since the state at a charge of 0 misses being stable by 0.10 eV where it comes nearest. In that state, with one unpaired electron and 59% of the atoms' spin on one N, it has 1 W at 1.95 Å and 2 Lu at 2.30 to 2.41 Å, where O had 1 W at 1.93 Å and 2 Lu at 2.31 to 2.35 Å."]}, "run_times": {"this_property": ["Our DFT code, r²SCAN single point (19 atoms, 54 k-points): 7 s on 4 vCPUs (AMD EPYC 9R45).", "Our DFT code, HSE06 single point with band energies (19 atoms, 3×3×3 k-mesh, bands at 4 k-points): 88 s on 16 vCPUs (AMD EPYC).", "Our DFT code, r²SCAN single point with band energies (19 atoms, 100 k-points, bands at 4 k-points): 15 s on 4 vCPUs (AMD EPYC).", "Our DFT code, r²SCAN DFPT Γ-point phonons, permittivity and Born charges with their ground state (19 atoms, 54 k-points, further k-points of its own for the field's response): 4.3 min on 4 vCPUs (Intel Xeon Platinum 8488C).", "pydefect, finite-size charge corrections, 31 runs: 2 to 5 s each on 4 vCPUs, summing to 82 s.", "Its runs, timed or not, include those on the perfect crystal, and any on an element, but not those behind its hull of competing phases."]}}